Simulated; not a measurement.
{"formula": "La2S3", "space_group": "Pnma", "property": "point defect", "of": {"defect": "N on S's site", "site": ["S", "4c", 0.1462, 0.25, 0.7802]}, "method": {"name": "HSE06 supercell at one k-point, with the atoms held where r²SCAN+rVV10 left them after a search in PBEsol, and corrected for its size", "program": "VASP 6.6.1, with our DFT code for the band gap and the permittivities, and pydefect 0.10.1 for the correction"}, "notes": ["Charges from +3 to −1 were calculated, in a supercell of 80 atoms whose images lie 11.2 Å apart. There, at one mean-value k-point, away from Γ, VASP relaxed 17 defect structures with PBEsol, and then, with r²SCAN+rVV10, the best at each charge that the defect held. A relaxation stops, often at its first step in the second functional, once it is predicted to gain under 4 meV more in the first or 8 meV in the second, and that gain is counted. One that runs out of steps may have up to 50 meV left. The size correction (after Kumagai and Oba) uses a static permittivity of 18 to 20 by axis. Of three sites it is on the one that is lowest at a charge of −1, by 0.27 and 0.50 eV in PBEsol. Its other charges were started only there, and on another site its levels may differ.", "Only the nearest neighbours are listed, so longer bonds may be left out.", "The remaining notes are on the crystal's structure and ground state.", "The gap in r²SCAN+rVV10 is typically 20 to 30% too narrow, by our tests."], "caution": "Some of these results are doubtful; see the notes after them.", "structure": {"cell": {"a": 7.587, "b": 4.15, "c": 15.844}, "sites": [["La", "4c", 0.145, 0.25, 0.2045], ["La", "4c", 0.2645, 0.25, 0.9558], ["S", "4c", 0.0103, 0.25, 0.3903], ["S", "4c", 0.1462, 0.25, 0.7802], ["S", "4c", 0.3714, 0.25, 0.567]], "relaxed_in": "r²SCAN+rVV10", "starting_structure": "a measured one from the Crystallography Open Database"}, "values": {"host_band_gap_eV": 1.73, "stable_charges": [2, 1, -1], "transition_levels": [{"charges": "+2/+1", "above_valence_band_eV": 0.23, "below_conduction_band_eV": 1.5}, {"charges": "+1/-1", "above_valence_band_eV": 1.04, "below_conduction_band_eV": 0.69}]}, "ground_state": {"method": "r²SCAN+rVV10", "program": "our DFT code", "energy_above_hull_meV_per_atom": 0, "magnetic_order": "none"}, "notes_on_the_results": {"notes": ["VASP then ran HSE06 on three of the defect's structures and on the perfect cell, with the atoms held. Those are the states that were stable in r²SCAN or might become so, and the hybrid hasn't tested any other charge. The valence-band top is the perfect cell's highest level, moved by r²SCAN's step from its k-point to the true top, and the gap of 1.7 eV is HSE06's by our DFT code.", "As the Fermi level rises through the gap, the defect's charge goes from +2 to +1, then −1. (+2/+1) lies 0.23 eV above the valence-band top and 1.50 eV below the conduction-band bottom. (+1/−1) lies 1.04 eV above the valence-band top and 0.69 eV below the conduction-band bottom. It takes more than one electron at once (negative U), and there the charge 0 lies 0.67 eV higher by a hydrogen-like estimate.", "Counting from the valence-band top, the study from r²SCAN+rVV10's energies, in the same gap, has (+2/+1) at 0.23 eV; (+1/−1) at 0.89 eV.", "At a charge of −1, it has 3 La at 2.34 to 2.39 Å and 1 S at 3.38 Å, where S had 5 La at 2.87 to 3.04 Å and 1 S at 3.20 Å (of which 2 La are now 3.37 to 3.40 Å away), and lies 0.5 Å off the site. At a charge of +1, it has 1 S at 1.78 Å and 3 La at 2.51 to 2.57 Å, where S had 5 La at 2.87 to 3.04 Å and 1 S at 3.20 Å (of which 2 La are now 3.85 Å away), and lies 1.2 Å off the site. At a charge of +2, with one unpaired electron and 82% of the atoms' spin on one N and one S, it has 1 S at 1.70 Å and 3 La at 2.62 to 2.68 Å, where S had 5 La at 2.87 to 3.04 Å and 1 S at 3.20 Å (of which 2 La are now 3.98 Å away), and lies 1.3 Å off the site.", "At a charge of +2, HSE06 leaves a force of 1.1 eV/Å, net of any in the perfect cell, on an atom, so that state might gain up to some tenths of an eV by relaxing.", "Much of the conduction-band bottom lies on La, whose 4f levels r²SCAN+rVV10 misplaces, so the defect's levels are less sure than usual. That near the valence-band top, and at so high a charge, (+2/+1) may not lie in the gap at all, given the error of the correction for the cell's size.", "The remaining notes are on the crystal's structure and ground state.", "Learned potentials relaxed some other structures of this formula and put them higher, and DFT didn't calculate them, so one may still be lower."], "on_the_method": {"known_error": "Only two deep acceptors' levels were checked, which were 0.06 and 0.13 eV deeper than measured."}}, "run_times": {"this_property": ["Our DFT code, r²SCAN single point, 2 runs (20 atoms): 29 s (24 k-points) and 52 s (80 k-points) on 4 vCPUs (AMD EPYC).", "Our DFT code, r²SCAN single point with band energies (20 atoms, 24 k-points, bands at 44 k-points): 15 s on 16 vCPUs (AMD EPYC).", "Our DFT code, r²SCAN single point with band energies (20 atoms, 24 k-points, bands at 4 k-points): 21 s on 4 vCPUs (AMD EPYC).", "Our DFT code, HSE06 single point with band energies (20 atoms, 30 k-points, bands at 1 k-point): 2.1 min on 32 vCPUs (AMD EPYC).", "Our DFT code, r²SCAN single point with band energies (20 atoms, 40 k-points, bands at 4 k-points): 22 s on 4 vCPUs (AMD EPYC).", "Our DFT code, r²SCAN DFPT Γ-point phonons, permittivity and Born charges with their ground state (20 atoms, 40 k-points, further k-points of its own for the field's response): 1.7 min on 16 vCPUs (AMD EPYC).", "pydefect, finite-size charge corrections, 21 runs: 2 to 3 s each on 4 vCPUs, summing to 48 s.", "Its runs, timed or not, include those on the perfect crystal, and the semilocal search for the defect's structures."]}}